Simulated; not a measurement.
{"formula": "Ca2IrGe3", "space_group": "Fmmm", "property": "optical response and colour of a metal", "method": {"name": "r²SCAN", "program": "dft", "known_error": "In our tests on 21 metals, its reflectance near 633 nm missed the measured one by 4 percentage points in the median, but by 19 to 28 in copper, TiN and AuAl₂, and in an earlier test by 38 in VN."}, "notes": ["The spectrum is that of independent particles, without local fields or spin–orbit coupling. The free electrons' damping isn't calculated, but taken as 0.1 eV. The transitions between bands are smeared by 0.1 eV, and their lifetimes, which would smooth peaks and dips, are left out.", "A reflectance is a flat surface's at normal incidence, and the colour is that of its mirror reflection in daylight. They and ε are means over polarisations. The film is free-standing and has that mean ε, and the sunlight is AM1.5G. The sphere is far smaller than the wavelength, and a value for a range is a mean over photon energy. The dip is the lowest clear local minimum from 390 to 750 nm, and its place is only rough.", "The lowest plasmon is taken as the first energy at which ε₁ rises through zero with an ε₂ under 2, or under 5 if that zero is sharp. The strongest peak of energy loss can lie far higher. Over 8 eV ε₁ often grazes zero, so the plasmon can be many eV wide, and another zero could have counted. Its energy hasn't been tested against measurement."], "structure": {"cell": {"a": 8.431, "b": 8.698, "c": 14.551}, "sites": [["Ca", "8f", 0.25, 0.25, 0.25], ["Ca", "8h", 0, 0.2409, 0], ["Ir", "8i", 0, 0, 0.1659], ["Ge", "8i", 0, 0, 0.3282], ["Ge", "16n", 0.2446, 0, 0.0857]], "relaxed_in": "r²SCAN", "starting_structure": "a calculated one from the Alexandria database"}, "values": {"unscreened_plasma_energy_of_free_electrons_eV": 3.24, "least_unscreened_plasma_energy_over_polarisations_eV": 2.0, "polarisation_of_plasmon_and_onset": "along c", "lowest_plasmon_eV": 14.72, "interband_onset_eV": null, "reflectance_percent": {"450 nm": 42, "550 nm": 39, "633 nm": 50, "650 nm": 51}, "permittivity_at_633_nm": {"ε1": -1.7, "ε2": 11}, "dip_in_reflectance": {"wavelength_nm": 520, "reflectance_percent": 38}, "interband_ε2": {"0.5 eV": 28, "0.75 eV": 30, "1 eV": 34, "1.25 eV": 20, "1.5 eV": 15, "2 eV": 10, "3 eV": 12, "5 eV": 6.6}, "plasmonic_quality_−ε1/ε2_at_633_nm": 0.15, "colour_CIELAB": {"L*": 70, "a*": 8, "b*": 0, "C*": 8}, "sunlight_absorbed_by_an_opaque_piece_percent": 52, "daylight_through_a_10_nm_film_percent": 41, "width_of_hyperbolic_range_eV": 0.0, "absorption_of_a_small_sphere_in_water_um2_per_um3": {"400 to 700 nm": 16, "700 to 1350 nm": 5.2}, "mean_interband_ε2_from_800_to_2500_nm": 26}, "ground_state": {"method": "r²SCAN", "program": "dft", "energy_above_hull_meV_per_atom": 66, "magnetic_order": "none"}, "notes_on_the_results": {"notes": ["The free electrons' plasma energy is 3.24 eV (3.6 along a, 2.0 along b and 3.8 along c). The plasmon is given for light polarised along c, where the crystal conducts best. That polarisation's ε₁ first rises through zero at 0.68 eV, but with an ε₂ of 35 that is too damped to count as a plasmon. The lowest zero that is sharp, or has little loss, is the plasmon at 14.72 eV.", "Up to 8 eV, the mean ε₂ of the transitions between bands has local peaks of 37 at 0.9 eV, 12 at 2.6 eV and 7.9 at 5.4 eV. For light polarised along c, the ε₂ of the transitions between bands is already over 1 at 0.3 eV, the lowest energy that is looked at, so no onset is given. A clear window, in which it stays under 1 just above the plasmon, is looked for only where the plasmon lies under 5 eV.", "At 633 nm, by axis, ε is −5.8 + 15i along a, 8.7 + 5.8i along b and −7.9 + 13i along c. Depending on the polarisation, it reflects 58% along a, 30% along b and 62% along c, a contrast of 32 points.", "Between 0.5 and 5 eV, a small sphere of it in water absorbs with its most prominent peak at 4.76 eV, where its cross-section for each volume is 61 μm² per μm³ and ε is −1.4 + 6.0i for the polarisation that absorbs most. The sphere's plasmon needs ε₁ near −3.5 and a small ε₂.", "From 5.15 eV to 7.94 eV, ε₁ is negative for one polarisation and positive for another, and that is the widest of several such stretches. But to count as hyperbolic it has to be larger in size than ε₂ in both, and no such range is 0.05 eV wide. Within that stretch it comes nearest at 5.56 eV, where ε is −2.9 + 8.3i along a, 3.0 + 6.1i along b and −3.8 + 7.7i along c."]}, "run_times": {"this_property": ["r²SCAN single point with independent-particle optics (12 atoms, 200 k-points, 100-point k-mesh for the optics, 187 bands, k·p interpolation between the k-points): 2.0 min on 4 vCPUs (AMD EPYC)."]}}